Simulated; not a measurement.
{"formula": "Sc2TiIr5B2", "space_group": "P4/mbm", "property": "electric field gradients and quadrupole couplings", "method": {"name": "r²SCAN", "program": "dft", "known_error": "These runs use's own PAW data, which differ from the ground state's."}, "notes": ["The gradients are for atoms at rest. Vzz is the tensor's principal value of largest size. A coupling is the size of eQVzz/h, for the isotope's tabulated quadrupole moment Q (Stone, IAEA, INDC(NDS)-0833, 2021). A site's number counts its element's sites in the structure's order.", "Spin–orbit coupling is left out, which can move the gradients at and beside Ir. In our tests it moved some heavy elements' by next to nothing, and Bi's in Bi₂Se₃ by over half."], "caution": "Some of these results are doubtful; see the notes after them.", "values": {"sites": {"Sc": {"Vzz_1e21_V_per_m2": 0.7, "asymmetry": 0.76, "isotope": "45Sc", "quadrupole_coupling_size_MHz": 3.72, "highest_NQR_line_MHz": 0.747}, "Ti": {"Vzz_1e21_V_per_m2": -0.88, "asymmetry": 0.0, "isotope": "49Ti", "quadrupole_coupling_size_MHz": 5.28, "highest_NQR_line_MHz": 1.13}, "Ir1": {"Vzz_1e21_V_per_m2": 16.4, "asymmetry": 0.75, "Vzz_axis": "along c", "isotope": "191Ir", "quadrupole_coupling_size_MHz": 323, "highest_NQR_line_MHz": 176}, "Ir2": {"Vzz_1e21_V_per_m2": 16.4, "asymmetry": 0.4, "Vzz_axis": "along c", "isotope": "191Ir", "quadrupole_coupling_size_MHz": 324, "highest_NQR_line_MHz": 166}, "B": {"Vzz_1e21_V_per_m2": -0.25, "asymmetry": 0.18, "isotope": "11B", "quadrupole_coupling_size_MHz": 0.247, "highest_NQR_line_MHz": 0.124}}}, "structure": {"cell": {"a": 9.325, "c": 3.13}, "sites": [["Sc", "4g", 0.1757, 0.6757, 0], ["Ti", "2a", 0, 0, 0], ["Ir", "2c", 0, 0.5, 0.5], ["Ir", "8j", 0.071, 0.2172, 0.5], ["B", "4g", 0.3786, 0.8786, 0]], "relaxed_in": "r²SCAN", "starting_structure": "a calculated one from the Materials Project"}, "ground_state": {"method": "r²SCAN", "program": "dft", "energy_above_hull_meV_per_atom": 0, "magnetic_order": "none"}, "notes_on_the_results": {"notes": ["By Löwdin's projections in the DFT code, Ir1's d orbitals hold 7.89 electrons, and dxy + dx²−y² − (dxz + dyz)/2 − dz² is −0.01, with z along the axis of Vzz; Ir2's d orbitals hold 7.95 electrons, and dxy + dx²−y² − (dxz + dyz)/2 − dz² is +0.02, with z along the axis of Vzz. These counts move charge from anions to cations, so they compare only between sites with like neighbours, and to about 0.03 electron. A positive imbalance makes Vzz more positive, but uneven p orbitals, which aren't counted, often outweigh it.", "The gradient at Ir1 and Ir2 is less sure than the known error says.", "At Sc, Ti and B, a coarser mesh of k-points may change the gradient by up to a quarter, or by 0.04 × 10²¹ V/m² where it is small."]}, "run_times": {"this_property": ["r²SCAN single point with electric field gradients (20 atoms, 700 k-points): 3.1 min on 4 vCPUs (Intel Xeon).", "r²SCAN single point with electric field gradients on a coarser k-mesh as a check (20 atoms, 324 k-points): 84 s on 4 vCPUs (Intel Xeon).", "r²SCAN single point (20 atoms, 324 k-points): 55 s on 16 vCPUs (Intel Xeon).", "Together these used 33 vCPU-minutes."]}}